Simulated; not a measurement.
{"material": "TiN(001) on Sr-ended SrZrO₃(101) (orthorhombic perovskite structure)", "family": "metal films on oxides and halides", "design": {"metal": "TiN(001)", "substrate": "SrZrO3(101):Sr"}, "interface": "TiN(001) on Sr-ended SrZrO₃(101) (orthorhombic perovskite structure)", "metal_structure": "rock salt", "model": "A clean film on a clean face, at 0 K. It is strained to a common cell with at least six of its atoms to a layer, and never to a smaller one or a multiple of that, even where the two lattices match, so it usually meets the face at many different sites. The work of adhesion is the work to part them, or twice the metal's surface energy if that is less. The contact angle follows from it by the Young–Dupré equation.", "method": "r²SCAN+rVV10 with PAW at 450 eV, in the DFT code. The learned potential PET-MAD searched for the face's reconstruction and the film's placing, and DFT relaxed the lowest that it found, with the ceramic's lower half held and the film's outer layers rigid. There is no dipole correction. Each material's crystal and surface energy, and an insulator's band edges, were calculated once beforehand, and aren't among this design's timed runs.", "check_against_measurements": {"summary": "The work of adhesion was compared with published wetting, mostly read at second hand (Harding 1970, Ogino 1973, Li 1992, Gladkikh 2015, and others). Nearly all is of liquid drops, whose works were divided by 0.78, the median ratio of the liquids' measured tensions to the calculated surface energies. On 46 pairs, changes were 0.73 J/m² off, against 0.84 for predicting none, but changes of substrate alone were no better than predicting none, and Fe, Co and Ni on silica came out about 1 J/m² too low. So the least change is supported only for a change of metal. A single contact angle, fitted to all pairs, does better, at 0.60. Pairs that reacted in the laboratory were left out, though some are allowed here, such as Ti on MgO. The angle was not scored, and the height and the barrier are unchecked. Three pairs that were found later, on Y₂O₃ and BaTiO₃, were missed by 0.4 to 0.6 J/m², and leave those figures nearly as they are. Only 16 of the listed crystals were compared, so the rest are unchecked, as are films of Sb, Bi and compounds.", "properties": {"work of adhesion": {"bar": "missed, with an error in a change of 0.73 J/m² where at most 0.45 was allowed, and 73% of signs right where 80% were needed", "least_change_taken_as_resolved": "0.8 J/m²"}}, "failed": {"a work of adhesion's change between two substrates": "an error in a change of 0.68 J/m², against a bar of 0.45 and 0.60 for predicting no change"}}, "known_limit": "The work to part is the strained film's, while the metal's surface energy is the unstrained one. The contact angle, the cap on the work of adhesion and any interface energy therefore mix the two, and may be biased where the strain changes the film's area by over 5%, as it does in this cell. The size of that bias wasn't calculated.", "warnings": ["This face's ending names its highest atoms, or an ionic crystal's highest cation, which needn't make up its whole outer plane.", "A barrier below about 1 eV may be no barrier at all, since r²SCAN's Fermi level stops near its own conduction edge, which lies up to 0.8 eV below HSE06's.", "The film is perfectly ordered, and none of its elements is let gather at a face. Its contact angle is only formal."], "work_of_adhesion_J_per_m2": 1.0, "work_to_part_J_per_m2": 1.0, "work_to_part_before_sides_relax_J_per_m2": 1.73, "work_to_part_by_PET_MAD_J_per_m2": 0.68, "given_back_as_sides_relax_J_per_m2": {"film": 0.62, "ceramic": 0.11}, "contact_angle_degrees": 116, "metal_surface_energy_J_per_m2": 1.78, "ceramic_surface_energy_mean_of_both_faces_J_per_m2": 1.44, "first_layer_above_highest_ceramic_atom_angstrom": 2.29, "first_layer_to_nearest_ceramic_atom": {"N–Sr": {"least_angstrom": 2.76, "mean_angstrom": 3.11, "film_atoms": 8, "film_atoms_near_the_least": 4, "near_means_within_angstrom": 0.35}, "N–O": {"least_angstrom": 2.99, "mean_angstrom": 3.04, "film_atoms": 8, "film_atoms_near_the_least": 8, "near_means_within_angstrom": 0.35}, "N–Zr": {"least_angstrom": 4.62, "mean_angstrom": 4.74, "film_atoms": 8, "film_atoms_near_the_least": 8, "near_means_within_angstrom": 0.35}, "Ti–Sr": {"least_angstrom": 2.82, "mean_angstrom": 3.17, "film_atoms": 8, "film_atoms_near_the_least": 4, "near_means_within_angstrom": 0.35}, "Ti–O": {"least_angstrom": 2.03, "mean_angstrom": 2.98, "film_atoms": 8, "film_atoms_near_the_least": 4, "near_means_within_angstrom": 0.35}, "Ti–Zr": {"least_angstrom": 4.11, "mean_angstrom": 4.78, "film_atoms": 8, "film_atoms_near_the_least": 4, "near_means_within_angstrom": 0.35}}, "in_the_top_angstrom_of_a_cell_of_the_bare_face": "4 O and 4 Sr", "area_angstrom2": 67.2, "film_principal_strains": [-0.0293, -0.0311], "angle_as_laid_between_film_shortest_in_plane_bond_and_face_shortest_repeat_degrees": 0.0, "k_mesh": [3, 3, 1], "electron_barrier_with_HSE06_edges_eV": 0.49, "ceramic_HSE06_gap_on_its_mesh_eV": 5.34, "barrier_range_over_the_middle_atoms_eV": 0.74, "barrier_definition": "The bulk's HSE06 conduction edge, lined up on the electrostatic potential at the slab's middle atoms, less the slab's r²SCAN+rVV10 Fermi level. The range is the span of those atoms' line-ups. That span is between single sites of a thin, relaxed slab, and isn't the mean's error. In 173 test designs the innermost atoms alone moved the mean by at most about 0.25 eV.", "bulk_HSE06_and_r2SCAN_edges_seconds_on_16_CPUs": 61, "crystals": ["SrZrO₃ is indexed in Pnma, with a = 5.824 Å, b = 8.187 Å, c = 5.776 Å, as DFT relaxed it. It started from the Crystallography Open Database's entry 1528398, which PET-MAD relaxed first."], "structure_relaxed_by_PET_MAD": {"cell_angstrom": [[0.0, -8.187, 0.0], [8.203, 0.0, 0.0], [0.0, 0.0, 26.34]], "elements": ["Sr", "Sr", "O", "O", "O", "O", "Sr", "Sr", "O", "O", "O", "O", "Zr", "Zr", "Zr", "Zr", "O", "O", "O", "O", "Sr", "Sr", "O", "O", "O", "O", "Sr", "Sr", "O", "O", "O", "O", "Zr", "Zr", "Zr", "Zr", "O", "O", "O", "O", "Ti", "Ti", "Ti", "Ti", "Ti", "Ti", "Ti", "Ti", "N", "N", "N", "N", "N", "N", "N", "N", "Ti", "Ti", "Ti", "Ti", "Ti", "Ti", "Ti", "Ti", "N", "N", "N", "N", "N", "N", "N", "N", "Ti", "Ti", "Ti", "Ti", "Ti", "Ti", "Ti", "Ti", "N", "N", "N", "N", "N", "N", "N", "N", "Ti", "Ti", "Ti", "Ti", "Ti", "Ti", "Ti", "Ti", "N", "N", "N", "N", "N", "N", "N", "N"], "positions_angstrom": [[6.414, -6.14, 11.796], [2.483, -6.142, 11.88], [4.068, -3.965, 12.066], [4.075, -0.137, 12.062], [7.967, -4.182, 12.092], [7.966, -8.103, 12.094], [2.344, -2.046, 11.799], [6.41, -2.046, 11.762], [0.344, -2.047, 10.29], [2.103, -4.481, 10.145], [2.103, -7.806, 10.147], [4.516, -6.141, 10.176], [0.118, -0.019, 10.014], [0.118, -4.074, 10.016], [4.181, -8.207, 9.994], [4.179, -4.074, 9.994], [3.763, -2.049, 9.78], [6.212, -3.756, 9.806], [6.213, -0.342, 9.805], [7.919, -6.142, 9.77], [2.035, -6.141, 8.07], [6.082, -6.141, 8.014], [0.383, -3.769, 7.916], [0.383, -0.325, 7.916], [3.889, -4.418, 7.914], [3.889, -7.863, 7.914], [6.393, -2.047, 7.815], [2.253, -2.051, 7.576], [4.343, -2.051, 6.148], [6.255, -4.208, 6.286], [6.254, -8.082, 6.282], [0.217, -6.143, 6.198], [4.196, -8.124, 5.964], [0.126, -0.016, 5.985], [0.12, -4.082, 5.985], [4.192, -4.167, 5.963], [8.1, -2.052, 5.69], [2.16, -3.95, 5.731], [2.164, -0.163, 5.724], [4.224, -6.146, 5.5], [5.934, -10.239, 14.686], [3.915, -8.204, 14.328], [10.026, -10.239, 14.674], [8.0, -8.184, 14.239], [5.93, -6.146, 14.688], [3.915, -12.27, 14.318], [10.024, -6.145, 14.683], [7.999, -12.29, 14.247], [3.884, -10.238, 14.365], [10.048, -8.189, 14.314], [7.979, -10.237, 14.316], [5.952, -8.19, 14.364], [3.886, -6.144, 14.313], [10.049, -12.285, 14.315], [7.978, -6.144, 14.366], [5.951, -12.285, 14.362], [5.944, -12.286, 16.577], [3.884, -10.238, 16.574], [10.039, -12.285, 16.567], [7.989, -10.238, 16.568], [5.944, -8.193, 16.578], [3.883, -6.144, 16.561], [10.039, -8.193, 16.566], [7.988, -6.144, 16.579], [5.94, -10.24, 16.634], [3.891, -8.191, 16.522], [10.04, -10.239, 16.627], [7.993, -8.192, 16.516], [5.938, -6.146, 16.635], [3.891, -12.285, 16.521], [10.039, -6.146, 16.632], [7.993, -12.284, 16.515], [5.941, -10.237, 18.728], [3.89, -8.19, 18.728], [10.042, -10.237, 18.728], [7.992, -8.19, 18.728], [5.941, -6.143, 18.728], [3.89, -12.284, 18.728], [10.042, -6.143, 18.728], [7.992, -12.284, 18.728], [3.89, -10.237, 18.728], [10.042, -8.19, 18.728], [7.992, -10.237, 18.728], [5.941, -8.19, 18.728], [3.89, -6.143, 18.728], [10.042, -12.284, 18.728], [7.992, -6.143, 18.728], [5.941, -12.284, 18.728], [5.941, -12.284, 20.84], [3.89, -10.237, 20.84], [10.042, -12.284, 20.84], [7.992, -10.237, 20.84], [5.941, -8.19, 20.84], [3.89, -6.143, 20.84], [10.042, -8.19, 20.84], [7.992, -6.143, 20.84], [5.941, -10.237, 20.84], [3.89, -8.19, 20.84], [10.042, -10.237, 20.84], [7.992, -8.19, 20.84], [5.941, -6.143, 20.84], [3.89, -12.284, 20.84], [10.042, -6.143, 20.84], [7.992, -12.284, 20.84]]}, "structure_relaxed_by_DFT": {"cell_angstrom": [[0.0, -8.187, 0.0], [8.203, 0.0, 0.0], [0.0, 0.0, 26.34]], "elements": ["Sr", "Sr", "O", "O", "O", "O", "Sr", "Sr", "O", "O", "O", "O", "Zr", "Zr", "Zr", "Zr", "O", "O", "O", "O", "Sr", "Sr", "O", "O", "O", "O", "Sr", "Sr", "O", "O", "O", "O", "Zr", "Zr", "Zr", "Zr", "O", "O", "O", "O", "Ti", "Ti", "Ti", "Ti", "Ti", "Ti", "Ti", "Ti", "N", "N", "N", "N", "N", "N", "N", "N", "Ti", "Ti", "Ti", "Ti", "Ti", "Ti", "Ti", "Ti", "N", "N", "N", "N", "N", "N", "N", "N", "Ti", "Ti", "Ti", "Ti", "Ti", "Ti", "Ti", "Ti", "N", "N", "N", "N", "N", "N", "N", "N", "Ti", "Ti", "Ti", "Ti", "Ti", "Ti", "Ti", "Ti", "N", "N", "N", "N", "N", "N", "N", "N"], "positions_angstrom": [[6.374, -6.139, 11.811], [2.521, -6.14, 11.902], [4.12, -3.949, 12.038], [4.119, -0.146, 12.038], [7.956, -4.183, 12.095], [7.955, -8.098, 12.095], [2.363, -2.048, 11.819], [6.358, -2.048, 11.772], [0.343, -2.047, 10.297], [2.104, -4.474, 10.15], [2.104, -7.808, 10.151], [4.519, -6.141, 10.152], [0.116, -0.018, 10.026], [0.116, -4.077, 10.026], [4.185, -8.212, 9.991], [4.186, -4.07, 9.991], [3.786, -2.047, 9.746], [6.22, -3.765, 9.782], [6.219, -0.33, 9.782], [7.927, -6.141, 9.768], [2.035, -6.141, 8.07], [6.082, -6.141, 8.014], [0.383, -3.769, 7.916], [0.383, -0.325, 7.916], [3.889, -4.418, 7.914], [3.889, -7.863, 7.914], [6.393, -2.047, 7.815], [2.253, -2.051, 7.576], [4.343, -2.051, 6.148], [6.255, -4.208, 6.286], [6.254, -8.082, 6.282], [0.217, -6.143, 6.198], [4.196, -8.124, 5.964], [0.126, -0.016, 5.985], [0.12, -4.082, 5.985], [4.192, -4.167, 5.963], [8.1, -2.052, 5.69], [2.16, -3.95, 5.731], [2.164, -0.163, 5.724], [4.224, -6.146, 5.5], [5.957, -10.234, 14.641], [3.943, -8.208, 14.304], [10.036, -10.234, 14.628], [8.018, -8.18, 14.124], [5.947, -6.141, 14.644], [3.943, -12.261, 14.305], [10.038, -6.141, 14.64], [8.018, -12.289, 14.129], [3.901, -10.235, 14.348], [10.062, -8.186, 14.307], [7.997, -10.234, 14.327], [5.977, -8.187, 14.374], [3.903, -6.141, 14.286], [10.062, -12.284, 14.306], [7.996, -6.141, 14.385], [5.976, -12.283, 14.374], [5.974, -12.282, 16.557], [3.901, -10.235, 16.535], [10.054, -12.282, 16.542], [8.011, -10.234, 16.552], [5.974, -8.187, 16.558], [3.9, -6.141, 16.514], [10.054, -8.187, 16.543], [8.01, -6.141, 16.562], [5.957, -10.235, 16.603], [3.91, -8.188, 16.52], [10.058, -10.235, 16.597], [8.012, -8.189, 16.526], [5.955, -6.141, 16.605], [3.911, -12.282, 16.521], [10.058, -6.141, 16.606], [8.013, -12.28, 16.524], [5.96, -10.234, 18.716], [3.909, -8.188, 18.716], [10.061, -10.234, 18.716], [8.01, -8.188, 18.716], [5.96, -6.141, 18.716], [3.909, -12.281, 18.716], [10.061, -6.141, 18.716], [8.01, -12.281, 18.716], [3.909, -10.234, 18.716], [10.061, -8.188, 18.716], [8.01, -10.234, 18.716], [5.96, -8.188, 18.716], [3.909, -6.141, 18.716], [10.061, -12.281, 18.716], [8.01, -6.141, 18.716], [5.96, -12.281, 18.716], [5.96, -12.281, 20.829], [3.909, -10.234, 20.829], [10.061, -12.281, 20.829], [8.01, -10.234, 20.829], [5.96, -8.188, 20.829], [3.909, -6.141, 20.829], [10.061, -8.188, 20.829], [8.01, -6.141, 20.829], [5.96, -10.234, 20.829], [3.909, -8.188, 20.829], [10.061, -10.234, 20.829], [8.01, -8.188, 20.829], [5.96, -6.141, 20.829], [3.909, -12.281, 20.829], [10.061, -6.141, 20.829], [8.01, -12.281, 20.829]]}, "run_times": ["search of a film's placings with PET-MAD (104 atoms): 81 s on 16 vCPUs (AMD EPYC).", "r²SCAN+rVV10 relaxation of a slab, 5 runs (40 to 104 atoms): 36 to 374 s each on 16 vCPUs (AMD EPYC).", "r²SCAN+rVV10 levels of a slab (104 atoms): 42 s on 16 vCPUs (AMD EPYC)."]}